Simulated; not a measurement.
{"material": "amorphous SiO₂/largely crystalline HfO₂ with an oxide layer of 75% Y and 25% Ti", "family": "dipole layers between amorphous silica and largely crystalline hafnia", "design": {"dopant": "Ti", "codopant": "Y", "share": 75}, "added_cations_1e14_per_cm2": {"Ti": 1.81, "Y": 5.44}, "method": "Learned potentials made this structure. NEP89 quenched the two films, and PET-MAD relaxed them, and then, with every mass set to 25 u, melted the middle of the stack at 5000 K, held it at 3200 K for 4.5 ps, cooled it to 1400 K in 9 ps and then to 100 K, and relaxed it. r²SCAN at 500 eV (PAW, Γ point, dipole correction) then relaxed it for up to 12 steps, towards 0.12 eV/Å. Atoms tagged 0 stayed where the potentials put them, and those tagged 2 moved as one body. The undoped stacks' and crystalline oxides' values were calculated beforehand in the DFT code, with the same PAW files. A threshold shift is the vacuum step of a blank, which is the same stack with a layer of HfO₂, less this stack's.", "check_against_measurements": "This method missed its check: for six elements, differences between mean shifts were 0.32 V off, where 0.25 was allowed and predicting no change gives 0.44. That supports a large change's direction, and not its size. The other quantities are unchecked. Measured with Ti alone, in other stacks: about +0.25 V for 1 nm of its oxide (Maeng et al., Applied Physics Letters 96, 082905, 2010). Measured with Y alone, in other stacks: −0.14 V for 0.1 nm of its oxide, and −0.22 V for 0.7 nm (Zheng et al., IEEE Transactions on Electron Devices, 2022).", "limits": "There is no silicon channel, gate metal or fixed charge, and the layer was put at the interface by hand. The potentials have no explicit long-range electrostatics. PET-MAD's energies favour large dipoles more than r²SCAN's do, so it probably exaggerates differences between layers. The slab's free faces can set its gap. The melt's height is fixed by an assumed volume for each oxide, which the added thickness mostly repeats.", "note": "This is one small glass. Its step scatters from glass to glass by 0.6 to 1.2 V, depending on the layer, so only the mean of many is a prediction. A state's shares are as the DFT code divides it among the atoms, and another division would give other shares.", "zero_of_the_shifts": "The blank only adds HfO₂ to HfO₂, which should shift nothing, yet its vacuum step lies 0.26 ± 0.05 V from that of the stack with no layer, for an unknown cause. So the zero of these shifts is unsure by about that much, and those from the blank were mostly more negative than the measured ones. This layer's mean shift is negative from the blank and positive from the stack with no layer, so the calculation doesn't show which way it moves a threshold.", "threshold_shift_of_all_cells_V": {"mean": -0.217, "standard_error": 0.07, "cells": 128, "mean_from_the_stack_with_no_layer": 0.047}, "r2SCAN": {"vacuum_step_hafnia_less_silica_eV": -0.407, "slab_gap_eV": 3.105, "highest_filled_state_shares": {"Si": 0.0, "O": 0.95, "Hf": 0.05, "Y": 0.0, "Ti": 0.0}, "lowest_empty_state_shares": {"Si": 0.0, "O": 0.21, "Hf": 0.04, "Y": 0.01, "Ti": 0.74}, "threshold_shift_V": -0.86, "largest_force_left_eV_per_angstrom": 0.079, "dopants": {"Ti": {"effective_coordination_number": 4.93, "oxygen_bond_angstrom": 1.899, "share_of_its_oxygens_on_Si": 0.11, "share_of_its_oxygens_on_Hf": 0.67}, "Y": {"effective_coordination_number": 5.41, "oxygen_bond_angstrom": 2.292, "share_of_its_oxygens_on_Si": 0.32, "share_of_its_oxygens_on_Hf": 0.79}}, "Si_O_Si_bridges": 43, "oxygens_on_one_Si": 10, "O_O_bonds": 0}, "structure_from_the_learned_potentials": {"cell_angstrom": [10.5, 10.5, 29.0], "elements": "Si O Si O O O O O O Si O O Si O O O Si O O O Si O O O Si O O O O O Si O Si Si Si Si Si Si O O O O O Si Si O O O Si O O Si O Si Si O O Si O Si O O O O Si O O O O O Si O O O O Hf O O O O Hf O O Hf O Hf Hf O O O O O Hf O Hf O Hf O Hf Hf Hf O Hf O Hf O Hf O Hf O O Hf O O Hf O Hf O O O O O O Hf Hf Hf Hf O O O O Hf O O O O O O O O O Hf O O O O Y O Y O O Y O O O Ti Y O Y O Ti O Y O O", "tags": "110101100111101110000000111110101111000111001001001010011001101110010001122221121222121211112112111212122211222112112211121112211222222211112212111111111111111111111", "positions_angstrom": [[8.076, 3.884, 11.746], [9.996, 9.736, 10.95], [9.562, 9.841, 6.511], [6.291, 8.972, 12.773], [8.583, 8.67, 5.903], [9.548, 4.047, 10.99], [3.47, 10.246, 13.044], [3.155, 3.699, 8.066], [9.185, 4.072, 5.806], [4.593, 6.878, 10.514], [2.922, 10.434, 10.372], [1.264, 8.384, 9.712], [7.463, 7.873, 9.753], [2.905, 9.26, 7.799], [4.005, 8.197, 9.804], [3.394, 2.128, 11.934], [2.704, 9.082, 9.414], [1.441, 1.63, 7.502], [7.373, 2.01, 5.986], [2.531, 6.176, 7.516], [7.741, 3.559, 6.437], [5.068, 5.57, 7.796], [2.299, 7.861, 5.576], [6.284, 1.317, 8.257], [3.768, 0.568, 11.609], [1.258, 3.011, 9.808], [9.024, 7.505, 10.147], [1.335, 3.759, 12.334], [7.995, 0.345, 12.184], [8.574, 0.166, 7.528], [6.657, 10.066, 11.66], [7.752, 3.458, 8.093], [2.994, 0.461, 14.453], [7.338, 2.351, 9.23], [2.629, 3.009, 13.09], [9.224, 0.635, 11.122], [7.122, 0.737, 7.001], [2.515, 6.272, 5.898], [0.587, 4.054, 7.522], [4.213, 0.936, 15.374], [7.028, 3.293, 10.57], [3.747, 5.595, 9.922], [2.121, 0.061, 5.598], [1.067, 1.28, 5.933], [7.676, 5.96, 13.852], [4.037, 5.784, 5.422], [10.129, 0.573, 5.598], [0.554, 7.326, 11.955], [3.575, 5.255, 8.35], [0.416, 9.106, 7.023], [3.32, 4.27, 13.814], [7.108, 8.424, 6.602], [7.729, 5.399, 12.327], [5.492, 5.781, 6.235], [1.964, 9.177, 6.473], [7.102, 9.354, 10.294], [5.368, 0.507, 11.369], [1.657, 3.068, 8.238], [7.347, 8.009, 8.161], [0.349, 3.11, 11.14], [6.229, 6.906, 10.321], [6.373, 9.893, 6.443], [4.083, 6.905, 12.064], [1.947, 10.054, 15.288], [10.453, 8.183, 10.721], [0.985, 2.749, 5.224], [1.237, 5.369, 5.35], [8.528, 1.38, 9.838], [6.233, 7.219, 5.969], [6.572, 4.59, 5.909], [0.334, 4.105, 5.921], [8.396, 7.415, 14.151], [9.826, 5.88, 17.693], [2.232, 8.118, 21.956], [0.469, 3.184, 23.771], [3.981, 7.004, 22.242], [5.727, 5.597, 21.757], [1.408, 8.941, 19.214], [3.728, 1.404, 20.088], [7.485, 0.377, 23.708], [6.235, 0.117, 19.402], [3.977, 3.188, 23.769], [0.476, 0.375, 23.714], [3.975, 1.753, 22.244], [2.192, 6.478, 17.553], [0.481, 7.001, 22.249], [9.172, 5.357, 19.593], [7.473, 3.187, 23.767], [5.061, 4.107, 19.168], [3.617, 8.816, 17.166], [0.178, 8.394, 16.529], [7.397, 4.767, 18.691], [9.223, 4.337, 23.344], [8.396, 5.095, 15.047], [3.49, 2.906, 18.644], [2.219, 0.34, 21.759], [9.221, 1.578, 19.256], [3.999, 6.767, 20.107], [5.011, 7.749, 13.703], [2.223, 4.336, 23.344], [2.0, 0.271, 19.58], [5.725, 2.868, 21.949], [2.121, 7.975, 16.231], [3.974, 5.628, 23.71], [0.471, 1.75, 22.242], [3.987, 8.436, 23.771], [5.812, 5.987, 19.486], [0.534, 1.428, 20.185], [5.726, 4.338, 23.338], [7.481, 8.437, 23.769], [5.732, 8.12, 21.947], [5.506, 8.386, 17.263], [8.131, 8.11, 16.842], [9.224, 5.597, 21.763], [2.16, 6.313, 19.539], [6.043, 6.087, 14.196], [9.234, 9.589, 23.34], [9.234, 8.118, 21.955], [6.385, 10.302, 17.231], [9.774, 3.55, 19.284], [2.197, 1.4, 17.877], [0.486, 8.433, 23.776], [5.419, 6.359, 17.467], [0.586, 0.894, 16.281], [9.436, 6.801, 15.953], [7.476, 1.753, 22.238], [5.734, 9.586, 23.339], [7.607, 6.786, 20.099], [3.232, 7.28, 14.614], [5.728, 0.344, 21.757], [7.472, 5.629, 23.716], [7.481, 7.004, 22.243], [3.978, 0.377, 23.712], [2.222, 2.865, 21.959], [9.23, 0.343, 21.752], [2.217, 5.592, 21.761], [0.242, 6.728, 20.068], [5.662, 8.762, 19.235], [2.1, 4.36, 19.121], [8.147, 10.179, 19.378], [0.475, 5.626, 23.721], [2.232, 9.586, 23.344], [7.285, 2.038, 19.99], [9.223, 2.871, 21.951], [5.735, 8.685, 15.274], [10.399, 1.638, 11.643], [4.773, 4.835, 15.811], [2.129, 1.831, 14.132], [7.825, 9.552, 15.044], [8.205, 2.991, 13.054], [3.241, 3.756, 16.784], [1.132, 4.5, 16.989], [6.911, 1.071, 14.938], [9.507, 0.512, 15.197], [0.809, 6.133, 15.175], [5.745, 1.3, 16.253], [8.479, 2.663, 15.163], [8.125, 2.203, 17.557], [9.712, 8.712, 18.617], [6.161, 3.263, 16.322], [6.732, 3.098, 18.373], [5.318, 1.744, 18.177], [1.872, 6.119, 13.168], [10.235, 0.309, 17.97], [0.114, 2.812, 16.074]]}, "structure_after_r2SCAN": {"cell_angstrom": [10.5, 10.5, 29.0], "elements": "Si O Si O O O O O O Si O O Si O O O Si O O O Si O O O Si O O O O O Si O Si Si Si Si Si Si O O O O O Si Si O O O Si O O Si O Si Si O O Si O Si O O O O Si O O O O O Si O O O O Hf O O O O Hf O O Hf O Hf Hf O O O O O Hf O Hf O Hf O Hf Hf Hf O Hf O Hf O Hf O Hf O O Hf O O Hf O Hf O O O O O O Hf Hf Hf Hf O O O O Hf O O O O O O O O O Hf O O O O Y O Y O O Y O O O Ti Y O Y O Ti O Y O O", "tags": "110101100111101110000000111110101111000111001001001010011001101110010001122221121222121211112112111212122211222112112211121112211222222211112212111111111111111111111", "positions_angstrom": [[7.911, 3.879, 11.641], [9.903, 9.772, 10.936], [9.562, 9.841, 6.511], [6.078, 8.992, 12.679], [8.583, 8.67, 5.903], [9.391, 4.04, 10.884], [3.273, 10.254, 12.892], [3.155, 3.699, 8.066], [9.185, 4.072, 5.806], [4.498, 6.889, 10.502], [2.815, 10.497, 10.262], [1.169, 8.422, 9.681], [7.37, 7.893, 9.754], [2.905, 9.26, 7.799], [3.908, 8.217, 9.817], [3.263, 2.175, 11.827], [2.62, 9.1, 9.398], [1.441, 1.63, 7.502], [7.373, 2.01, 5.986], [2.531, 6.176, 7.516], [7.741, 3.559, 6.437], [5.068, 5.57, 7.796], [2.299, 7.861, 5.576], [6.284, 1.317, 8.257], [3.643, 0.618, 11.512], [1.171, 3.004, 9.78], [8.923, 7.542, 10.16], [1.174, 3.803, 12.242], [7.859, 0.314, 12.149], [8.574, 0.166, 7.528], [6.503, 10.088, 11.594], [7.752, 3.458, 8.093], [2.718, 0.443, 14.285], [7.275, 2.356, 9.204], [2.458, 3.02, 12.975], [9.113, 0.652, 11.132], [7.122, 0.737, 7.001], [2.515, 6.272, 5.898], [0.587, 4.054, 7.522], [3.92, 0.897, 15.221], [6.855, 3.294, 10.485], [3.701, 5.584, 9.908], [2.121, 0.061, 5.598], [1.067, 1.28, 5.933], [7.413, 5.934, 13.72], [4.037, 5.784, 5.422], [10.129, 0.573, 5.598], [0.432, 7.376, 11.926], [3.575, 5.255, 8.35], [0.416, 9.106, 7.023], [3.156, 4.262, 13.709], [7.108, 8.424, 6.602], [7.519, 5.373, 12.202], [5.492, 5.781, 6.235], [1.964, 9.177, 6.473], [6.967, 9.384, 10.231], [5.244, 0.564, 11.287], [1.657, 3.068, 8.238], [7.347, 8.009, 8.161], [0.201, 3.124, 11.069], [6.129, 6.926, 10.298], [6.373, 9.893, 6.443], [3.906, 6.88, 12.006], [1.649, 10.025, 15.064], [10.354, 8.227, 10.694], [0.985, 2.749, 5.224], [1.237, 5.369, 5.35], [8.45, 1.402, 9.839], [6.233, 7.219, 5.969], [6.572, 4.59, 5.909], [0.334, 4.105, 5.921], [8.132, 7.39, 13.981], [9.525, 5.833, 17.482], [1.858, 8.049, 21.717], [0.095, 3.116, 23.532], [3.607, 6.936, 22.004], [5.353, 5.529, 21.518], [1.076, 8.883, 18.937], [3.39, 1.326, 19.85], [7.111, 0.309, 23.469], [5.855, 0.119, 19.219], [3.603, 3.12, 23.531], [0.102, 0.307, 23.475], [3.601, 1.685, 22.006], [1.925, 6.436, 17.351], [0.107, 6.933, 22.011], [8.813, 5.315, 19.363], [7.099, 3.119, 23.528], [4.71, 4.075, 18.926], [3.299, 8.867, 16.99], [-0.115, 8.385, 16.312], [7.042, 4.748, 18.45], [8.85, 4.268, 23.106], [8.132, 5.058, 14.896], [3.141, 2.854, 18.414], [1.846, 0.272, 21.521], [8.862, 1.523, 19.041], [3.634, 6.723, 19.876], [4.784, 7.766, 13.618], [1.849, 4.268, 23.106], [1.657, 0.204, 19.359], [5.351, 2.8, 21.711], [1.832, 7.962, 16.086], [3.6, 5.56, 23.472], [0.097, 1.682, 22.004], [3.614, 8.368, 23.532], [5.448, 5.944, 19.272], [0.18, 1.361, 19.944], [5.352, 4.27, 23.1], [7.107, 8.368, 23.53], [5.358, 8.052, 21.709], [5.171, 8.394, 17.117], [7.867, 8.098, 16.675], [8.85, 5.528, 21.525], [1.799, 6.263, 19.331], [5.792, 6.078, 14.056], [8.86, 9.521, 23.102], [8.861, 8.05, 21.717], [6.068, 10.293, 17.075], [9.39, 3.504, 19.064], [1.847, 1.348, 17.657], [0.112, 8.365, 23.538], [5.086, 6.369, 17.269], [0.286, 0.847, 16.096], [9.173, 6.796, 15.768], [7.102, 1.684, 22.0], [5.36, 9.518, 23.101], [7.244, 6.742, 19.863], [3.014, 7.26, 14.518], [5.355, 0.276, 21.518], [7.098, 5.561, 23.478], [7.107, 6.935, 22.005], [3.604, 0.309, 23.474], [1.848, 2.796, 21.72], [8.856, 0.275, 21.514], [1.844, 5.524, 21.522], [-0.12, 6.684, 19.842], [5.289, 8.763, 19.071], [1.753, 4.307, 18.896], [7.772, 10.151, 19.174], [0.101, 5.557, 23.483], [1.859, 9.518, 23.106], [6.923, 2.011, 19.775], [8.849, 2.803, 21.712], [5.501, 8.692, 15.156], [10.289, 1.664, 11.632], [4.463, 4.83, 15.656], [1.889, 1.827, 13.949], [7.578, 9.546, 14.855], [8.04, 2.95, 12.909], [2.918, 3.707, 16.572], [0.815, 4.463, 16.783], [6.628, 1.041, 14.751], [9.222, 0.494, 14.986], [0.552, 6.097, 15.003], [5.464, 1.272, 16.069], [8.199, 2.636, 15.032], [7.77, 2.146, 17.344], [9.329, 8.689, 18.41], [5.848, 3.243, 16.123], [6.388, 3.077, 18.163], [4.97, 1.734, 17.966], [1.69, 6.101, 13.077], [9.866, 0.27, 17.745], [-0.184, 2.759, 15.897]]}, "run_times": ["melt and quench of 2 cells with the learned potential PET-MAD, 64 runs (165 atoms): 2,120 to 9,281 s each on 4 vCPUs (AMD EPYC, Intel Xeon).", "r²SCAN relaxation, 128 runs (165 atoms): 113 to 1,138 s each on 16 vCPUs (AMD EPYC, Intel Xeon).", "HSE06 single point, 4 runs (165 atoms): 720 to 931 s each on 16 vCPUs (Intel Xeon)."]}